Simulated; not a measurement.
{"property": "binding energies and charge levels of a defect pair", "host": "bulk 2H-MoS₂", "formula": "MoS2", "space_group": "P6_3/mmc", "defect": "O on a site of S next to a vacancy of S", "symbol": "O_S–v_S", "method": "The defects' values and the gaps are calculated by DFT, and not measured. The main ones are the hybrid HSE06's, with r²SCAN's beside them where those were obtained. The program is the DFT code (and for some runs version 0.2.0), a plane-wave PAW code, at 420 eV, with one mean-value k-point in each supercell. In every functional the cell is held at the measured lattice, and the host's sites and the distances between them are r²SCAN's. At each charge r²SCAN relaxed many starts in the small cell (sites, bonds made or broken, spins and random moves), and the best of those in the main cell. HSE06 then relaxed the best few at the charges that might be stable, with further starts where a carrier might settle on one atom. Charged cells have Kumagai and Oba's correction (Phys. Rev. B 89, 195205), by our own code, with the static permittivity. Band edges are the perfect crystal's in the same functional, a hybrid's from a coarse mesh plus r²SCAN's change to a fine one, and they aren't shifted to the measured gap. As a check of the size, r²SCAN's lowest structures were relaxed again in the large cell. There is no spin–orbit coupling, dispersion term or vibrational energy. Each run's spin is collinear and fixed. Open shells with no net spin were tried only on dangling bonds in a covalent crystal, or where some moments had turned over by themselves. Holes on separate anions were mostly tried only with parallel spins, so their net spin is undecided.", "known_error": "Against 60 measured levels of pairs, most of them in Si and none a deep one in an oxide, this method's HSE06 missed by 0.09 eV on average and by at most 0.42, so close levels or spins may be in the wrong order, and 14 of the 60 came out metastable or at or beyond a band's edge. Against 18 measured binding energies HSE06 missed by 0.21 eV on average and by at most 0.74, nearly always binding too strongly. Other functionals' values weren't checked against measurements. Levels in wide-gap oxides and nitrides are probably less sure, since they move with the share of exact exchange. The large cell moved about 95% of r²SCAN's levels and bindings by 0.09 eV or less, though it tends to move a layered host's further. Searching 61 defects again, with three times the random moves, found a lower state in HSE06 for 5 of them, by 0.2 to 0.5 eV, and at 7 of 183 stable charges.", "definitions": "The two parts are nearest neighbours of their kinds of site, and an interstitial lies beside its partner or on an atom beside it. A binding energy is the separate parts' energy less the pair's, so it's positive where they attract. At a fixed charge the parts share it in the cheapest way that their counted states allow, which may leave a hole (h⁺) or an electron (e⁻) to the crystal. At a given Fermi level each has its own stable charge, and electrons come and go at that level. A neutral defect is the lowest of its neutral state and its charged ones with their carriers given to the crystal, at the band's edge or self-trapped. Each charge has the lowest sites, shape and spin that were found for it, so a level may join states on unlike sites. Levels are thermodynamic. Stable charges, structures and unlabelled values are HSE06's. A level at or just beyond an edge is of a localised state, and may lie inside the real gap, above all where HSE06's is too narrow. Another functional's values are for the same charges, from its own valence band, and may lie outside its own gap. They're left out where no such state was obtained in it, or its lowest isn't counted. A state isn't counted if a carrier has over 30% of its weight spread on the far half of the atoms, so shallow, hydrogen-like levels are missing, and such a donor or acceptor shows as charged across the gap. Nor is one in which the host breaks down at an extreme charge, by joining its anions with more holes than the parts bring or by further atoms leaving their sites, though most that have a milder charge's shape do count, as do most pairs with v_O at +2. Such states weren't searched in full. A state's energy is its cell's less the perfect cell's, with its electrons exchanged at the valence band's top and no reservoir for its atoms. Its nearest atoms are in Å from its middle. An atom's moment is the spin in its share of the cell, which can be a neighbour's dangling bond's. A small v is a vacancy.", "notes_with_values_in_HSE06_unless_they_name_another_method": [], "band_gap_eV": {"HSE06": 1.44, "r2SCAN": 1.0}, "binding_energies": {"at_fixed_charge": [{"reaction": "O_S(0) + v_S(0) → O_S–v_S(0)", "binding_eV": {"HSE06": 0.1, "r2SCAN": 0.1, "r2SCAN_in_the_large_cell": 0.12}}, {"reaction": "O_S(0) + v_S(-1) → O_S–v_S(-1)", "binding_eV": {"HSE06": 0.09, "r2SCAN": 0.1, "r2SCAN_in_the_large_cell": 0.11}}], "by_fermi_level_in_HSE06": [{"fermi_level": "the valence band's top", "reaction": "O_S(0) + v_S(0) → O_S–v_S(0)", "binding_eV": {"HSE06": 0.1}}, {"fermi_level": "mid-gap", "reaction": "O_S(0) + v_S(0) → O_S–v_S(0)", "binding_eV": {"HSE06": 0.1}}, {"fermi_level": "the conduction band's bottom", "reaction": "O_S(0) + v_S(-2) → O_S–v_S(-1) + e⁻", "binding_eV": {"HSE06": 0.07}}], "between_neutral_defects_in_HSE06": {"binding_eV": {"HSE06": 0.1}, "with_their_carriers_in_the_crystal": []}, "further_apart_in_r2SCAN": {"charge": 0, "about": "Some pairings beyond nearest neighbours, on the nearest pair's kinds of site, each relaxed once at its spin, with no search. A negative energy means that it's bound more strongly.", "pairings": [{"sites_apart_Å": 4.44, "energy_above_the_nearest_pair_eV": {"r2SCAN": 0.18}}, {"sites_apart_Å": 4.77, "energy_above_the_nearest_pair_eV": {"r2SCAN": 0.1}}, {"sites_apart_Å": 4.77, "energy_above_the_nearest_pair_eV": {"r2SCAN": 0.11}}]}}, "stable_charges_in_HSE06": [0, -1], "charge_transition_levels": [{"transition": "(0/-1)", "above_valence_band_eV": {"HSE06": 0.78, "r2SCAN": 0.63, "r2SCAN_in_the_large_cell": 0.61}, "below_conduction_band_in_HSE06_eV": 0.65}], "parts_alone": {"O_S": {"stable_charges_in_HSE06": [0], "charge_transition_levels": []}, "v_S": {"stable_charges_in_HSE06": [0, -1, -2], "charge_transition_levels": [{"transition": "(0/-1)", "above_valence_band_eV": {"HSE06": 0.78, "r2SCAN": 0.63, "r2SCAN_in_the_large_cell": 0.61}, "below_conduction_band_in_HSE06_eV": 0.66}, {"transition": "(-1/-2)", "above_valence_band_eV": {"HSE06": 1.41, "r2SCAN": 1.2, "r2SCAN_in_the_large_cell": 1.13}, "below_conduction_band_in_HSE06_eV": 0.02}]}}, "states": [{"method": "HSE06", "charge": 0, "stable_for_fermi_levels_eV": [0.0, 0.78], "net_spin_μB": 0, "structure": "One O lies 0.43 Å from a 3-fold site of S, with 3 Mo at 2.03 Å. A 3-fold site of S is empty, 2.67 Å from the O.", "energy_eV": {"HSE06": 1242.278}, "of_which_Kumagai_Oba_correction_eV": 0, "nearest_atoms": ["O 0.00 0.00 1.34", "Mo 0.00 -1.69 0.22", "Mo -1.46 0.85 0.22", "Mo 1.47 0.84 0.22", "S -1.53 -2.66 -1.31", "S 1.54 -2.67 -1.31", "S -1.54 2.66 -1.31", "S 1.54 2.66 -1.31", "S -3.08 0.01 -1.31", "S 3.08 0.00 -1.31", "S 1.56 2.66 1.76", "S -1.56 2.67 1.76", "S -1.53 -2.68 1.76", "S 1.53 -2.68 1.76", "S 3.10 0.02 1.76", "S -3.10 0.02 1.76"], "next_state_found": {"method": "HSE06", "higher_by_eV": {"HSE06": 0.09}, "net_spin_μB": 0, "structure": "One O lies 0.52 Å from a 3-fold site of S, with 3 Mo at 2.05 Å. A 3-fold site of S is empty, 4.02 Å from the O."}}, {"method": "HSE06", "charge": -1, "stable_for_fermi_levels_eV": [0.78, 1.44], "net_spin_μB": 1, "structure": "One O lies 0.44 Å from a 3-fold site of S, with 3 Mo at 2.03 Å. A 3-fold site of S is empty, 2.67 Å from the O. Its largest moments, in μB, are 0.63 on Mo, 0.63 on Mo and -0.29 on Mo.", "energy_eV": {"HSE06": 1243.062}, "of_which_Kumagai_Oba_correction_eV": 0.299, "nearest_atoms": ["O 0.00 0.01 -1.33", "Mo 0.00 -1.68 -0.20", "Mo 1.52 0.82 -0.26", "Mo -1.52 0.82 -0.26", "S 1.56 2.63 1.29", "S 1.54 -2.66 1.32", "S -1.54 -2.66 1.32", "S -1.56 2.64 1.29", "S 3.10 -0.01 1.31", "S -3.10 -0.01 1.31", "S -1.53 -2.69 -1.75", "S 1.53 -2.69 -1.75", "S 1.55 2.69 -1.77", "S -1.55 2.69 -1.77", "S 3.13 -0.01 -1.78", "S -3.13 -0.01 -1.78"], "next_state_found": {"method": "HSE06", "higher_by_eV": {"HSE06": 0.08}, "net_spin_μB": 1, "structure": "One O lies 0.55 Å from a 3-fold site of S, with 3 Mo at 2.04 to 2.06 Å. A 3-fold site of S is empty, 3.20 Å from the O. Its largest moments, in μB, are 0.72 on Mo, 0.67 on Mo, -0.43 on Mo and -0.11 on Mo. With opposed moments it may be a broken-symmetry stand-in, in which case the true spin state and the gaps to other spins may differ."}}, {"method": "HSE06", "charge": -2, "stable_for_fermi_levels_eV": null, "net_spin_μB": 0, "structure": "One O lies 0.41 Å from a 3-fold site of S, with 3 Mo at 2.03 Å. A 3-fold site of S is empty, 2.70 Å from the O.", "energy_eV": {"HSE06": 1244.73}, "of_which_Kumagai_Oba_correction_eV": 0.887}], "search": {"charges_tried": [-4, -3, -2, -1, 0, 1, 2], "r2SCAN_relaxations_in_the_small_cell": 333, "r2SCAN_relaxations_in_the_main_cell": 23, "HSE06_relaxations": 13}, "host_crystal": {"lattice": "measured (Physical Review B 65, 0921051, 2002), with the atoms relaxed in r²SCAN", "primitive_cell_Å": ["3.1690 0.0000 0.0000", "-1.5845 2.7444 0.0000", "0.0000 0.0000 12.3240"], "atoms_Å": ["Mo 0.0000 1.8296 3.0810", "Mo 1.5845 0.9148 9.2430", "S 0.0000 1.8296 7.6898", "S 1.5845 0.9148 4.6342", "S 1.5845 0.9148 1.5278", "S 0.0000 1.8296 10.7962"], "static_permittivity_in_r2SCAN_xx_yy_zz": [14.9, 14.9, 6.0], "supercells": {"small": {"atoms": 72, "nearest_image_Å": 11}, "main": {"atoms": 120, "nearest_image_Å": 12.7, "matrix": [[4, 0, 0], [0, -1, -1], [3, 5, 0]], "k_point": [0.23, 0.27, 0.25]}, "large": {"atoms": 240, "nearest_image_Å": 17.6}}}, "run_times": ["search of many r²SCAN relaxations, four at a time, in the small cell, 11 runs (71 to 72 atoms): 861 to 2,603 s each on 16 vCPUs (AMD EPYC).", "r²SCAN relaxation, in the main cell, 30 runs: 60 to 381 s each on 8 vCPUs (AMD EPYC, Intel Xeon).", "HSE06 band edges, in the primitive cell (6 atoms): 14 s on 32 vCPUs (AMD EPYC).", "r²SCAN band edges, in the primitive cell, 2 runs (6 atoms): 10 s each on 32 vCPUs (AMD EPYC).", "HSE06 relaxation, in the main cell, 14 runs: 6 to 14 s each on one H100.", "r²SCAN relaxation, in the large cell: 50 s on 32 vCPUs (AMD EPYC).", "r²SCAN relaxation, in the large cell, 2 runs: 5 to 10 s each on one H100."]}